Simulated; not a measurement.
{"formula": "Ba2ZnWO6", "space_group": "Fm-3m", "property": "relaxed structure and ground state", "method": {"name": "r²SCAN", "program": "dft", "spin_orbit_shift_from": {"band gap": "r²SCAN+SOC", "formation energy": "r²SCAN+SOC"}, "in_general": "The crystal is relaxed with density functional theory in a plane-wave PAW code, using r²SCAN, a meta-GGA functional, with spin. DFT starts from a learned potential's guess (PET-MAD or PET-OMat) where that lies near the starting structure, and from the starting structure too where the guess goes far. A few collinear magnetic orders are tried wherever a moment survives, and the relaxation keeps the starting symmetry unless such an order lowers it. All this is at 0 K, for perfectly ordered crystals, without zero-point energy, spin–orbit coupling, a Hubbard U or long-range dispersion forces."}, "structure": {"cell": {"a": 8.126}, "sites": [["Ba", "8c", 0.25, 0.25, 0.25], ["Zn", "4a", 0, 0, 0], ["W", "4b", 0.5, 0.5, 0.5], ["O", "24e", 0.2627, 0, 0]], "relaxed_in": "r²SCAN", "starting_structure": "a calculated one from the Materials Project", "before_relaxation": {"space_group": "Fm-3m", "cell": {"a": 8.261}, "sites": [["Ba", "8c", 0.25, 0.25, 0.25], ["Zn", "4a", 0, 0, 0], ["W", "4b", 0.5, 0.5, 0.5], ["O", "24e", 0.2623, 0, 0]]}}, "values": {"volume_Å3_per_atom": 13.42, "density_g_per_cm3": 7.67, "formation_energy_eV_per_atom": -2.705, "cohesive_energy_eV_per_atom": 5.76, "band_gap_eV": 3.43, "least_direct_gap_eV": 3.54, "formation_energy_with_spin_orbit_eV_per_atom": -2.699, "band_gap_with_spin_orbit_eV": 3.35, "magnetic_order": "none"}, "notes_on_the_results": {"notes": ["Relaxed Ba₂ZnWO₆: space group Fm-3m, 10 atoms in the primitive cell, 13.42 Å³ per atom, 7.67 g/cm³", "Neighbours: Ba has 12 O at 2.87 Å [BaO₁₂ cuboctahedron]. Zn has 6 O at 2.14 Å [ZnO₆ octahedron]. W has 6 O at 1.93 Å [WO₆ octahedron]. O has 1 W at 1.93 Å, 1 Zn at 2.14 Å (W–O–Zn 180°) and 4 Ba at 2.87 Å. The shortest Ba–Zn distance is 3.52 Å and Ba–W 3.52 Å.", "Formation energy: −2.705 eV per atom, from bcc Ba (space group Im-3m), hcp Zn (space group P6_3/mmc), bcc W (space group Im-3m) and O₂ molecules.", "Magnetism: no moments survive from a start with parallel spins.", "Band gap (r²SCAN): 3.43 eV, indirect, from a point near k = (0.44, 0.44, 0.05) to X. The least direct gap is 3.54 eV, at X. Here k is in the reciprocal axes of the conventional cell.", "Band gap in r²SCAN, with spin–orbit coupling: 3.35 eV, against 3.43 eV without it. With it the least direct gap is 3.52 eV.", "In r²SCAN the coupling raises the formation energy by 0.006 eV per atom, to −2.699."]}, "run_times": {"this_calculation": ["r²SCAN single point, 3 runs (10 atoms): from 2 s (4×4×4 k-mesh) to 14 s (4×4×4 k-mesh, spin-polarised) on 4 vCPUs, summing to 23 s.", "r²SCAN relaxation (10 atoms, 4×4×4 k-mesh, 4 steps): 7 s on 4 vCPUs (AMD EPYC).", "r²SCAN single point with band energies, 3 runs (10 atoms, 4×4×4 k-mesh): from 3 s (bands at 17 k-points) to 6 s (bands at 23 k-points) on 4 vCPUs, summing to 13 s.", "r²SCAN+SOC single point with band energies (10 atoms, 4×4×4 k-mesh, bands at 8 k-points): 14 s on 4 vCPUs (AMD EPYC).", "Together these used 3.8 vCPU-minutes."]}}